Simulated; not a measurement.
{"formula": "YTiGe", "space_group": "P4/nmm", "property": "surface energy and work function", "of": {"face": "(1 0 1)", "terminations": ["Y, with Y at 0.70 Å beneath it as cut", "Ti, with 2 Ge at 0.90 Å beneath it as cut"]}, "method": {"name": "r²SCAN on a slab", "program": "dft", "known_error": "In our r²SCAN tests on four faces of Fe and Ni, work functions were 0.25 to 1.0 eV too low, and Fe's mean surface energy matched measurement; other magnets' are untested."}, "notes": ["The slab was started in the crystal's magnetic order, and no other was tried at the face.", "The surface stress is rough: in our test on one face of a metal, it went from 0.8 to 1.9 N/m with the mesh and the thickness.", "The moments are sizes, for each element's outermost atoms, however deep those lie. Each is within a sphere whose radius is about 0.4 of its atom's shortest bond, so a change in that bond at the face changes the value by that alone.", "The slab's two sides differ, so its energy and stress are their means, and any pair of numbers is in the order of the terminations.", "The slab is bare and stoichiometric. A learned potential (PET-OMat) chose its cut and starting positions, from which r²SCAN relaxed it, with its middle held. A reconstruction may have been missed, and no other thickness was tried.", "The remaining notes are on the crystal's structure and ground state.", "r²SCAN can give a metal moments that are too large, or that the real one lacks, and can choose the wrong order."], "caution": "The crystal's structure or ground state is in some doubt; see the notes after the results.", "values": {"mean_surface_energy_J_per_m2": 1.7, "work_function_eV": [3.14, 3.66], "mean_tensile_surface_stress_averaged_over_directions_N_per_m": 0.6, "outer_atoms_move_out_from_slab_middle_A": [{"Y": -0.07}, {"Ti": -0.24}], "moment_within_spheres_of_topmost_atoms_μB": [{"Ti": 1.03}, {"Ti": 0.99}], "their_moment_within_spheres_in_the_crystal_μB": [{"Ti": 0.74}, {"Ti": 0.74}]}, "structure": {"origin_choice": 2, "cell": {"a": 4.044, "c": 7.738}, "sites": [["Y", "2c", 0.25, 0.25, 0.3481], ["Ti", "2a", 0.75, 0.25, 0], ["Ge", "2c", 0.25, 0.25, 0.7594]], "relaxed_in": "r²SCAN", "starting_structure": "a measured one from the Crystallography Open Database", "slab": {"atoms": 18, "thickness_A": 10.8, "surface_cell": {"a": 4.04, "b": 8.73, "gamma": 90.0}}}, "ground_state": {"method": "r²SCAN", "program": "dft", "energy_above_hull_meV_per_atom": 0, "magnetic_order": "ferromagnetic", "kind_of_order_is_decided_in_this_method": false}, "notes_on_the_results": {"notes": ["The cut breaks 14.2 Y–Ge (2.98 to 3.18 Å), 11.3 Y–Ti (3.37 Å), 5.7 Ti–Ge (2.75 Å), 5.7 Ti–Ti (2.86 Å) and 5.7 Y–Y (3.70 Å) bonds per nm², for the two new faces together.", "Another cut of this face gives 1.67 J/m².", "The remaining notes are on the crystal's structure and ground state.", "The magnetic order is undecided, since the lowest states are too close to rank with confidence."]}, "run_times": {"this_property": ["The learned potential PET-OMat, first guess at the structure, which DFT may not use (6 atoms): 12 s on 4 vCPUs (AMD EPYC).", "The learned potential PET-OMat, screening and relaxations of candidate slabs, 3 runs (at most 96 atoms): from 24 s (1 face) to 51 s (12 faces) on 16 vCPUs, summing to 1.8 min.", "r²SCAN relaxation in a fixed cell, 4 runs (spin-polarised, cell with vacuum): from 15 s (12 atoms, 81 k-points, 4 steps) to 89 s (18 atoms, 45 k-points, 5 steps) on 16 vCPUs (AMD EPYC), summing to 3.3 min.", "r²SCAN single point, 7 runs (spin-polarised): from 14 s (6 atoms, 1,764 k-points) to 97 s (18 atoms, 98 k-points, cell with vacuum) on 16 vCPUs (AMD EPYC), summing to 5.1 min.", "Together these used 2.7 vCPU-hours.", "These runs were for 4 cuts of its faces together."]}}